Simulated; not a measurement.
{"formula": "MgHfZnGa", "space_group": "Pmmm", "property": "electric field gradients and quadrupole couplings", "method": {"name": "r²SCAN", "program": "dft", "known_error": "In our tests on 74 crystals, 83 quadrupole couplings of various elements lay typically 10% from the measured ones, and within 25% four times in five, though small ones can be far off."}, "notes": ["The gradients are for atoms at rest. Vzz is the tensor's principal value of largest size. A coupling is the size of eQVzz/h, for the isotope's tabulated quadrupole moment Q (Stone, IAEA, INDC(NDS)-0833, 2021).", "Spin–orbit coupling is left out, which can move the gradients at and beside Hf. In our tests it moved some heavy elements' by next to nothing, and Bi's in Bi₂Se₃ by over half."], "caution": "Some of these results are doubtful; see the notes after them.", "structure": {"cell": {"a": 3.888, "b": 4.146, "c": 4.3}, "sites": [["Mg", "1a", 0, 0, 0], ["Hf", "1g", 0, 0.5, 0.5], ["Zn", "1f", 0.5, 0.5, 0], ["Ga", "1d", 0.5, 0, 0.5]], "relaxed_in": "r²SCAN", "starting_structure": "a calculated one from the Alexandria database"}, "values": {"sites": {"Mg": {"Vzz_1e21_V_per_m2": 1.59, "asymmetry": 0.25, "isotope": "25Mg", "quadrupole_coupling_size_MHz": 7.64, "highest_NQR_line_MHz": 2.26}, "Hf": {"Vzz_1e21_V_per_m2": -7.08, "asymmetry": 0.44, "isotope": "177Hf", "quadrupole_coupling_size_MHz": 577, "highest_NQR_line_MHz": 121}, "Zn": {"Vzz_1e21_V_per_m2": 5.21, "asymmetry": 0.6, "isotope": "67Zn", "quadrupole_coupling_size_MHz": 15.4, "highest_NQR_line_MHz": 4.34}, "Ga": {"Vzz_1e21_V_per_m2": 9.36, "asymmetry": 0.42, "Vzz_axis": "along c", "isotope": "69Ga", "quadrupole_coupling_size_MHz": 38.7, "highest_NQR_line_MHz": 19.9}}}, "ground_state": {"method": "r²SCAN", "program": "dft", "energy_above_hull_meV_per_atom": 57, "magnetic_order": "none"}, "notes_on_the_results": {"notes": ["By Löwdin's projections, Ga's p orbital along the axis of Vzz holds 0.95 electrons, and the two across it 1.04 each on average. These counts move charge from anions to cations, so they compare only between sites with like neighbours, and to about 0.03 electron. In our tests an imbalance of under 0.2 electron followed the gradient poorly.", "At Mg, Hf and Zn, a coarser mesh of k-points may change the gradient by up to a quarter, or by 0.04 × 10²¹ V/m² where it is small."]}, "run_times": {"this_property": ["r²SCAN single point with electric field gradients, 2 runs (4 atoms): 16 s (5,460 k-points) and 30 s (14,364 k-points) on 16 vCPUs (AMD EPYC).", "r²SCAN single point (4 atoms, 2,904 k-points): 42 s on 4 vCPUs (AMD EPYC).", "Together these used 15 vCPU-minutes."]}}